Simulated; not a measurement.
{"formula": "BaTa(PO4)2", "space_group": "C2/m", "property": "a calculation that gave no result", "of": {"calculation": "magnetocrystalline anisotropy", "settings": {"functional": "r2SCAN", "self-consistent": false}}, "method": {"name": "magnetocrystalline anisotropy, for the crystal as relaxed in r²SCAN", "program": "dft"}, "notes": ["The remaining notes are on the crystal's structure and ground state.", "The magnetic orders were compared without spin–orbit coupling, which is strong on Ta, and can change which is lowest.", "r²SCAN can choose the wrong magnetic order, or give one to a crystal that really has none."], "caution": "The crystal's structure or ground state is in some doubt; see the notes after the results.", "structure": {"cell": {"a": 8.424, "b": 5.249, "c": 7.971, "beta": 95.15}, "sites": [["Ba", "2a", 0, 0, 0], ["Ta", "2c", 0, 0, 0.5], ["P", "4i", 0.3655, 0, 0.7171], ["O", "4i", 0.2272, 0, 0.5753], ["O", "4i", 0.311, 0, 0.8924], ["O", "8j", 0.035, 0.2579, 0.3076]], "relaxed_in": "r²SCAN", "starting_structure": "a calculated one from the Alexandria database"}, "ground_state": {"method": "r²SCAN", "program": "dft", "energy_above_hull_meV_per_atom": 72, "magnetic_order": "antiferromagnetic"}, "notes_on_the_results": {"notes": ["The anisotropy is not settled, since second variation couldn't be solved, and self-consistent runs alone aren't made for an order of so low a symmetry. The finest k-mesh has 54 points, with a smearing of 0.05 eV.", "The remaining notes are on the crystal's structure and ground state.", "Without a U, the gap in r²SCAN of a compound with moments on an open d shell can be several times too narrow."]}, "run_times": {"this_calculation": ["r²SCAN single point with force-theorem magnetic anisotropy, stopped by an error (24 atoms, 54 k-points, spin-polarised): 48 s on 16 vCPUs (AMD EPYC).", "r²SCAN single point (24 atoms, 54 k-points, spin-polarised): 26 s on 16 vCPUs (Intel Xeon).", "pymatgen, Ewald sums of magnetic dipoles: 1 s on 4 vCPUs (AMD EPYC).", "Together these used 20 vCPU-minutes."]}}